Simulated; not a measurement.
{"formula": "Ga3AlP4", "space_group": "P-43m", "property": "a dopant's or impurity's charge states, levels and formation energy", "of": {"defect": "interstitial Cl"}, "series": ["Guests between the atoms in Ga3AlP4 (P-43m)", "Cl between the atoms in different crystals"], "results": {"r²SCAN": {"method": {"name": "r²SCAN supercell at one k-point, searched from several starting structures in PBEsol, corrected for its size, and set against HSE06's band edges, with the energies of the states that are stable or nearly so from a larger supercell of 96 atoms", "program": "VASP 6.6.1 for the supercells and the alignment of the band edges, and our DFT code for the host's permittivities, gap in HSE06 and competing phases, with our own scripts for the search, the relaxations and the size correction", "known_error": "As it's run here, against 10 measured levels of interstitials (all in Si or Ge), this method was 0.08 eV off on average, or 7% of the gap (18% at worst), where guessing mid-gap is 27% off. Any that it didn't find in the gap (2) count as at its edge. That passed our mark. The tests of the method as it's run here weren't blind: the calculation, and our rules for which values count, were refined after results on those cases had been seen, though nothing was fitted to them. Formation energies were checked only for 8 interstitial 3d metals in Si, and were 0.43 eV (16%) from measured ones on average, and mostly too low.", "formation_energies": "They are VASP's, all lowered by 0.01 eV, which is our DFT code's difference from it on single points at a charge of +1, each with its own elements. That is because VASP's PAW files here are lighter."}, "values": {"host_band_gap_in_HSE06_eV": 2.29, "stable_charges": [1, -1], "transition_levels": [{"charges": "+1/-1", "above_valence_band_eV": 1.43, "below_conduction_band_eV": 0.85}], "formation_energy_with_fermi_level_at_valence_band_top_eV": {"+1": 3.26, "-1": 6.12}, "formation_energy_with_fermi_level_in_mid_gap_eV": 4.4, "growth_for_these_energies": {"favours_the_defect": "most", "chemical_potentials_from_elements_at_0_K_eV": {"Cl": -1.88}, "in_equilibrium_with": ["elemental P", "solid AlP from the Materials Project", "solid AlCl₃ from the Materials Project"]}}, "bader_charges": {"method": "Bader's partition of r²SCAN's density in our DFT code, on VASP's structures and spins, in units of e. They are usually much smaller than formal charges.", "by_the_cell's_charge": {"+1": {"guest": -0.77, "nearest_neighbours": [{"element": "Al", "count": 1, "mean_charge": 2.23, "in_the_perfect_crystal": 2.21}, {"element": "P", "count": 1, "mean_charge": -0.21, "in_the_perfect_crystal": -1.24}]}, "−1": {"guest": -0.86, "nearest_neighbours": [{"element": "Ga", "count": 3, "mean_charge": 0.98, "in_the_perfect_crystal": 0.92}, {"element": "Al", "count": 1, "mean_charge": 2.24, "in_the_perfect_crystal": 2.21}]}}}, "second_code": {"method": "Our DFT code repeated the stable states in r²SCAN as single points on VASP's structures and spins, with its own PAW files and its own energies of the elements. It then searched each for a lower electronic state, with the spin free and the atoms held. The structures, the band edges, any change in a larger supercell and any hydrogen-like estimate are taken from the first calculation, so those aren't checked.", "levels_above_valence_band": {"(+1/−1)": {"VASP_eV": 1.43, "dft_eV": 1.43, "difference_as_percent_of_the_gap": -0.2}}, "formation_energy_from_the_elements_in_mid_gap": {"VASP_eV": 2.54, "dft_eV": 2.52, "difference_as_percent": -0.5}, "search_by_charge": {"+1": "It found no state more than 0.05 eV lower.", "−1": "It found no state more than 0.05 eV lower."}}, "g0w0": {"method": "Our DFT code ran G₀W₀ from r²SCAN, without spin–orbit coupling, on the host's own cell, with a k-mesh of 3×3×3, and on the defect's closed shells, with the supercell's 48 sites and one k-point. A closed shell's quasiparticle gives the level with the atoms held, and our own code corrects that for the cell's size, taking its charge as a point. VASP's energy of the relaxation that follows is added where an electron leaves, and subtracted where one arrives. A level that takes several electrons at once is the mean of its steps. These levels weren't converged in the cell's size or checked against measurements, and a d or f level can depend strongly on the functional from which G₀W₀ starts.", "host's_gap_eV": 2.5, "levels": {"(+1/−1)": {"r²SCAN's_level_as_percent_of_HSE06's_gap": 63, "G₀W₀'s_level_above_its_valence_band_eV": 1.5, "as_percent_of_its_gap": 60, "steps": [{"from_charge": 1, "to_charge": 0, "G₀W₀'s_level_with_the_atoms_held_eV": 2.3, "r²SCAN's_relaxation_energy_eV": 0.55, "doubt": "Relaxed from its copy nearest the initial structure, the final state lies 0.17 eV higher in this supercell, so the relaxation energy is unsure by at least that difference.", "change_in_a_larger_supercell_eV": 0.03}, {"from_charge": -1, "to_charge": 0, "G₀W₀'s_level_with_the_atoms_held_eV": 0.17, "r²SCAN's_relaxation_energy_eV": 1.17, "doubt": "Relaxed from its copy nearest the initial structure, the final state lies 0.17 eV higher in this supercell, so the relaxation energy is unsure by at least that difference.", "change_in_a_larger_supercell_eV": -0.11}]}}}}, "HSE06": {"method": {"name": "HSE06 supercell at one k-point, with the atoms relaxed from where r²SCAN left them after a search in PBEsol, and corrected for its size, with r²SCAN's changes of energy in a larger supercell of 96 atoms", "program": "Our DFT code, after the semilocal runs in VASP 6.6.1, with our own scripts for the search, the relaxations and the size correction", "known_error": "As it's run here, against 9 measured levels of interstitials (all in Si or Ge), this method was 0.13 eV off on average, or 12% of the gap (28% at worst), where guessing mid-gap is 26% off. Any that it didn't find in the gap (2) count as at its edge. That missed our pass mark, since it lacked over a fifth of the levels. It gave no value for 1 more. The tests of the method as it's run here weren't blind: the calculation, and our rules for which values count, were refined after results on those cases had been seen, though nothing was fitted to them."}, "values": {"host_band_gap_eV": 2.29, "stable_charges": [1, -1], "transition_levels": [{"charges": "+1/-1", "above_valence_band_eV": 1.43, "below_conduction_band_eV": 0.86}]}}, "DD-RSH-CAM": {"method": {"name": "DD-RSH-CAM supercell at one k-point, with the atoms relaxed from where r²SCAN left them after a search in PBEsol, and corrected for its size, with r²SCAN's changes of energy in a larger supercell of 96 atoms", "program": "Our DFT code, after the semilocal runs in VASP 6.6.1, with our own scripts for the search, the relaxations and the size correction", "known_error": "As it's run here, against 9 measured levels of interstitials (all in Si or Ge), this method was 0.23 eV off on average, or 20% of the gap (54% at worst), and mostly too high, where guessing mid-gap is 26% off. Any that it didn't find in the gap (2) count as at its edge. That missed our pass mark, since it lacked over a fifth of the levels. It gave no value for 1 more. The tests of the method as it's run here weren't blind: the calculation, and our rules for which values count, were refined after results on those cases had been seen, though nothing was fitted to them."}, "values": {"host_band_gap_eV": 2.38, "stable_charges": [1, -1], "transition_levels": [{"charges": "+1/-1", "above_valence_band_eV": 1.47, "below_conduction_band_eV": 0.9}]}}}, "agreement": "The functionals r²SCAN, HSE06 and DD-RSH-CAM agree that this defect can turn positive (a donor level) or negative (an acceptor level), and that it is stable at a charge of +1 and −1. A level counts here however deep it is, and needn't dope the crystal. The one level that can be compared is (+1/−1): r²SCAN, HSE06 and DD-RSH-CAM put it 62%, 62% and 62% of the way up their gaps, and differ by under 1% of the gap. These results aren't independent: the hybrids start from r²SCAN's structures and spins, or from each other's, and try no other charge, and r²SCAN takes HSE06's band edges.", "formation_energy_from_the_elements_in_mid_gap": {"about": "The guest comes from its element at 0 K, and any atom that it replaces returns to its own, so no compound limits their chemical potentials. The Fermi level is in the middle of HSE06's gap, and each method has its own lowest charge there. The elements have r²SCAN's structures and magnetic orders in each method, but for weak moments and moves worth under 0.05 eV, and any change that r²SCAN found in a larger supercell is added in each. Unless it's noted otherwise, the r²SCAN and rev-vdW-DF2 values are VASP's, shifted by our DFT code's difference from it on single points in r²SCAN. The HSE06 value comes from the same code and supercells as its levels, with no dispersion forces. The rev-vdW-DF2 value comes from single points in VASP on r²SCAN's structures and spins, at each charge within 0.5 eV of the lowest in r²SCAN. HSE06's and rev-vdW-DF2's formation energies haven't been checked against measurements.", "r²SCAN": {"program": "VASP, shifted towards our DFT code", "charge": 1, "energy_eV": 2.52}, "HSE06": {"program": "our DFT code", "charge": 1, "energy_eV": 2.62, "by_charge_with_fermi_level_at_valence_band_top_eV": {"+1": 1.48, "−1": 4.34}}, "rev-vdW-DF2": {"program": "VASP, shifted towards our DFT code", "charge": 1, "energy_eV": 2.29}, "agreement": {"on_the_sign": "they agree", "spread_eV": 0.33, "spread_as_percent_of_the_mean_size": 13}}, "explaining_quantities": {"about": "These are for the first supercell, and the charges that came out stable, except those whose energy is only an estimate. Each functional relaxes from the last one's structure, and stops once it's predicted to gain under 8 meV more (16 in r²SCAN, after its first step), so distances may be a few hundredths of an Å off its own minimum, or still the last one's. One k-point can split bonds that should be equal, by as much as 6% for a soft centre in a narrow gap, and so a splitting of that size doesn't show a real distortion. A guest's move off its site may be false too. Orbitals are Kohn–Sham ones at the supercell's one k-point, which misses the band edges, and count from that functional's own valence-band top with no correction for the cell's charge, so they aren't transition levels. The nearest atoms needn't all be bonded.", "host_band_edges_on_r²SCAN's_structure_with_the_mean_potentials_aligned": {"r²SCAN": {"valence_band_top_eV": 0.0, "conduction_band_bottom_eV": 1.89}, "HSE06": {"valence_band_top_eV": -0.26, "conduction_band_bottom_eV": 2.03}}, "host_static_permittivity_in_r²SCAN_principal_values": [10.9, 10.9, 10.9], "r²SCAN": {"moments_and_shares": "within VASP's atomic spheres", "by_charge": {"+1": {"nearest_atoms_Å": {"P": [2.1, 2.76], "Al": [2.21], "Ga": [2.92]}, "largest_move_of_a_host_atom_Å": 0.79, "the_cell's_moment_μB": 0, "highest_filled_orbital": {"eV": -0.65, "percent_on_the_guest": 2}, "lowest_empty_orbital": {"eV": 1.97, "percent_on_the_guest": 3}}, "-1": {"nearest_atoms_Å": {"Al": [2.23], "Ga": [2.47, 2.47, 2.48]}, "largest_move_of_a_host_atom_Å": 0.18, "the_cell's_moment_μB": 0, "highest_filled_orbital": {"eV": -0.1, "percent_on_the_guest": 26}, "lowest_empty_orbital": {"eV": 2.07, "percent_on_the_guest": 1}}}}, "HSE06": {"moments_and_shares": "Hirshfeld's and Voronoi's, in our DFT code", "by_charge": {"+1": {"nearest_atoms_Å": {"P": [2.09, 2.75], "Al": [2.21], "Ga": [2.94]}, "largest_move_of_a_host_atom_Å": 0.8, "the_cell's_moment_μB": 0, "highest_filled_orbital": {"eV": -0.7, "percent_on_the_guest": 2}, "lowest_empty_orbital": {"eV": 2.4, "percent_on_the_guest": 1}}, "-1": {"nearest_atoms_Å": {"Al": [2.24], "Ga": [2.47, 2.47, 2.49]}, "largest_move_of_a_host_atom_Å": 0.18, "the_cell's_moment_μB": 0, "highest_filled_orbital": {"eV": -0.15, "percent_on_the_guest": 17}, "lowest_empty_orbital": {"eV": 2.5, "percent_on_the_guest": 2}}}}, "DD-RSH-CAM": {"moments_and_shares": "Hirshfeld's and Voronoi's, in our DFT code", "by_charge": {"+1": {"nearest_atoms_Å": {"P": [2.08, 2.76], "Al": [2.2], "Ga": [2.94]}, "largest_move_of_a_host_atom_Å": 0.81, "the_cell's_moment_μB": 0, "highest_filled_orbital": {"eV": -0.68, "percent_on_the_guest": 2}, "lowest_empty_orbital": {"eV": 2.52, "percent_on_the_guest": 1}}, "-1": {"nearest_atoms_Å": {"Al": [2.24], "Ga": [2.46, 2.47, 2.48]}, "largest_move_of_a_host_atom_Å": 0.18, "the_cell's_moment_μB": 0, "highest_filled_orbital": {"eV": -0.16, "percent_on_the_guest": 16}, "lowest_empty_orbital": {"eV": 2.62, "percent_on_the_guest": 2}}}}}, "structure": {"host": {"relaxed_in": "r²SCAN", "relaxed_by": "our DFT code", "cell": {"a": 5.459}, "sites": [["Ga", "3c", 0, 0.5, 0.5], ["Al", "1a", 0, 0, 0], ["P", "4e", 0.25, 0.25, 0.25]], "starting_structure": "an ordered model of a disordered alloy, made by putting other elements into a structure from the Materials Project or the Crystallography Open Database and relaxing it with the learned potential PET-OMat"}, "defect_in_r²SCAN": {"supercell_vectors_Å": [[-5.459, -5.459, 5.459], [-5.459, 5.459, 5.459], [-5.459, 0.0, -10.919]], "the_16_nearest_atoms_from_the_guest_by_charge_Å": {"+1": [["P", 1.56, 0.36, 1.36], ["Al", -0.7, -1.88, -0.92], ["P", -1.82, -0.12, -2.06], ["Ga", -0.24, 1.52, 2.49], ["Ga", 2.67, 1.47, -0.47], ["P", -1.61, 2.67, 0.9], ["Ga", -2.99, 1.28, -0.5], ["P", 1.12, 2.65, -1.84], ["Ga", -0.27, 1.27, -3.21], ["P", -1.72, -2.91, 0.88], ["P", 1.11, -2.87, -1.92], ["Ga", 2.53, -1.54, 2.34], ["P", -1.63, -0.05, 3.57], ["Ga", -3.01, -1.43, 2.21], ["Al", -0.26, 4.02, -0.49], ["P", 3.81, -0.06, -1.83]], "-1": [["Al", 1.29, -1.3, -1.28], ["Ga", -1.46, 1.45, -1.35], ["Ga", 1.35, 1.45, 1.47], ["Ga", -1.47, -1.36, 1.46], ["P", -0.08, 0.05, -2.84], ["P", 2.84, 0.06, 0.09], ["P", -0.07, -2.85, 0.08], ["P", -0.08, 2.91, 0.09], ["P", -0.08, 0.07, 2.91], ["P", -2.92, 0.07, 0.07], ["Ga", 1.29, 1.43, -4.08], ["Ga", 4.1, 1.44, -1.28], ["Ga", -1.45, -1.32, -4.1], ["Ga", -1.44, -4.11, -1.3], ["Ga", 4.1, -1.3, 1.46], ["Ga", 1.31, -4.11, 1.44]]}}}, "notes": {"on all the methods": ["Charges from +1 to −1 were calculated, in a supercell of 48 atoms whose images lie 9.5 Å apart. There, at one mean-value k-point, away from Γ, VASP relaxed 97 defect structures with PBEsol, and then, with r²SCAN, the best at each charge that the defect held. A relaxation stops, often at its first step in the second functional, once it is predicted to gain under 4 meV more in the first or 8 meV in the second (16 after its first step), and that gain is counted. One that runs out of steps may have up to 50 meV left. The size correction (after Kumagai and Oba) uses a static permittivity of 10.9. Of the structures in PBEsol, 72 began from random places, at charges of +1, 0 and −1. An earlier best structure at each such charge was also relaxed further in PBEsol, towards a tolerance of 0.2 meV. Where PBEsol left other forms near the best there, the lowest few were relaxed in r²SCAN too. Last, two in PBEsol began from the best structure of a nearby charge. That stage, with its finds carried to nearby charges, lowered the first supercell's own state by 0.05 eV at +1 and 0.30 eV at 0. Since the first supercell's size can decide between close structures, three more of them, at a charge of +1, were relaxed in r²SCAN in a larger one too. No clearly lower state came of that.", "Only its likeliest places and some random ones were calculated, so a lower one may have been missed.", "A guest that takes a host atom's site, and leaves that atom between the others, can count as this defect too, but the search often misses such forms. The values aren't compared with those of the two as separate defects, which may cost less.", "Only the nearest neighbours are listed, so longer bonds may be left out.", "Every value leaves out spin–orbit coupling, which in r²SCAN narrows the host's gap by 0.02 eV (1%).", "The host was relaxed with its symmetry kept. On a coarser k-mesh that both codes took, VASP's gap with the supercell's PAW files differs from our DFT code's in HSE06 by +0.000 eV (+0.0%), and in DD-RSH-CAM by +0.007 eV (+0.3%).", "DD-RSH-CAM's share of exact exchange comes from the electronic permittivity in r²SCAN, and wasn't made self-consistent. Fitted to the screening in the random-phase approximation on r²SCAN's bands, its inverse range is 1.25 Å⁻¹.", "The search can still miss a lower structure. In 91 settled defects of a random sample, twelve further random starting structures at each charge that they held lowered the least energy at some Fermi level by over 0.1 eV in 11, in r²SCAN's first supercell. The median of those falls was 0.4 eV (17% of the gap), and the largest 1.9 eV. Counting unstable charges too, 27 of 424 states fell by over 0.1 eV. This record's search had one more round than was tested there, and how often that still misses a structure wasn't measured.", "At a charge of +1 and 0, the search's last stage replaced its earlier state, for a gain of under 0.5 eV. That earlier state could still be the lower in a larger supercell or a hybrid.", "To scale any error here, 0.1 eV is 4.4% of this crystal's gap in HSE06. The tests and other runs of ours that the methods' notes cite mostly used earlier builds of the programs."], "on r²SCAN": ["Aligned by the mean electrostatic potential, HSE06's valence-band top lies 0.26 eV below r²SCAN's, and its conduction-band bottom 0.14 eV above r²SCAN's, whose gap is 1.89 eV with the supercell's settings. Unless it is said below, a deep level stays put while those edges move, so its depth changes by that edge's shift.", "With r²SCAN, VASP also relaxed the states that are stable or nearly so in a larger supercell, of 96 atoms whose images lie 13.4 Å apart, and corrected them likewise. That changed their energies by +0.13 eV at +1, +0.16 eV at 0, +0.10 eV at 0 with the electron trapped and +0.04 eV at −1. The results include those changes, while the structures are the first cell's. Any other charge takes the change of the nearest one that was repeated without a trapped carrier. Counting from the valence-band top, the first cell alone gave (+1/−1) at 1.48 eV. A still larger cell might move the formation energy by up to as much again, either way.", "The level (+1/−1) takes more than one electron at once (negative U), and there the charge 0 lies 0.14 eV higher with its electron self-trapped (and its self-interaction taken out).", "At a charge of −1, it has 1 Al at 2.23 Å and 3 Ga at 2.47 Å. At a charge of +1, it has 1 P at 2.10 Å and 1 Al at 2.21 Å, and one P atom has moved 0.8 Å away from it.", "These energies put the crystal 3 meV per atom above its competing phases of other formulas, which is within the functional's error, so it is taken as level with them, which narrows the chemical potentials' range or fixes them. From its element at 0 K, whatever else that would form, it costs 1.88 eV less.", "These further numbers aren't settled. The distortion that traps the electron costs 0.68 eV, so that its light would peak at 0.89 eV.", "With the Fermi level at the valence-band top, the formation energy is 4.83 eV at a charge of 0. By these runs that charge is never stable.", "Cl₂ is taken as no richer than at 1000 K and 1 bar, and all else is at 0 K.", "The chemical potentials rest on energies at 0 K in r²SCAN, by our DFT code, of the elements, the host and any competing phases, each relaxed within its symmetry and searched for lower magnetic states in small cells. Those phases were picked from lists of known and predicted crystals by earlier calculations and learned potentials' estimates, so one may have been missed. Unmeasured cells that seem to be only the host with a little of the guest weren't counted."], "on HSE06": ["Our DFT code then relaxed the perfect cell and four of the defect's structures in HSE06, on the same lattice. The perfect cell's atoms hardly moved. The valence-band top and the gap of 2.29 eV are HSE06's by our DFT code for the crystal's own cell, whose atoms were relaxed likewise, but on a k-mesh and with its symmetry kept. That hardly changed the gap.", "At each structure's end our DFT code searched for a lower electronic state, with the net spin free. The atoms were held in that search, so it can miss a state that is lower only once they have moved. For the states that count it found none more than 0.03 eV lower.", "With r²SCAN, VASP also relaxed the states that are stable or nearly so in a larger supercell, of 96 atoms whose images lie 13.4 Å apart, and corrected them likewise. That changed their energies by +0.13 eV at +1, +0.10 eV at 0 and +0.04 eV at −1. HSE06 wasn't run in that cell, and its energies at those charges are given the same changes. Any other charge takes the change of the nearest one that was repeated without a trapped carrier. Where its own electron is spread and not trapped, that state takes the change of the one without it.", "As the Fermi level rises through the gap, the defect's charge goes from +1 to −1. (+1/−1) lies 1.43 eV above the valence-band top and 0.86 eV below the conduction-band bottom. It takes more than one electron at once (negative U), and there the charge 0 lies 0.17 eV higher.", "Counting from the valence-band top, the study from r²SCAN's energies, in the same gap, has (+1/−1) at 1.43 eV.", "At a charge of −1, it has 1 Al at 2.24 Å and 3 Ga at 2.48 Å. At a charge of +1, it has 1 P at 2.09 Å and 1 Al at 2.21 Å, and one P atom has moved 0.8 Å away from it.", "The defect's own relaxation in HSE06 gained 0.01 eV at +1, 0.01 eV at 0 and 0.01 eV at −1.", "The following capture's numbers are only for information, and aren't settled, since one of its two states isn't counted as stable. At a charge of −1 the defect can capture a hole from the valence-band top, which frees 1.26 eV. The atoms then rearrange, by 13.8 amu^½ Å in mass-weighted distance, and give 1.25 eV to phonons, so the emission peaks at 0.01 eV. Of that relaxation, 0.03 eV is the correction for the cell's size, mostly for the ions' polarisation beyond it. The motion and its forces are only those within the cell. An atom moves by 1.5 Å or more, even to the nearest copy of the final structure. Any error in HSE06's gap passes into these energies. So this capture's relaxation probably includes a step from one well to another, which one pair of parabolas doesn't describe, and no phonon energy, Huang–Rhys factor, barrier or width is given. The two charges' structures weren't found in matching places and orientations, and copies that are alike in the crystal can differ in energy in this supercell at its one k-point. So the final state was relaxed again from its copy nearest the initial structure, and ended 0.12 eV higher. The relaxation above is to the state as first found, and is unsure by at least that difference, which is 9% of it. This capture is at the level (0/−1), 1.26 eV above the valence-band top and 1.03 eV below the conduction-band bottom. That isn't among the levels above, since the state at a charge of 0 misses being stable by 0.17 eV where it comes nearest. In that state, with one unpaired electron and 45% of the atoms' spin on one P, it has 1 Ga at 2.24 Å, 1 P at 2.48 Å and 1 Al at 2.49 Å, and one P atom has moved 1.3 Å away from it."], "on DD-RSH-CAM": ["Our DFT code then relaxed the perfect cell and four of the defect's structures in DD-RSH-CAM, on the same lattice. The perfect cell's atoms moved by up to 0.01 Å, which gained 0.01 eV, and the defect's structures were given the same moves beforehand. The valence-band top and the gap of 2.38 eV are DD-RSH-CAM's by our DFT code for the crystal's own cell, whose atoms were relaxed likewise, but on a k-mesh and with its symmetry kept. That widened the gap by 0.01 eV. DD-RSH-CAM's share of exact exchange falls from 100% at short range to 11% at long range, which is the inverse of the crystal's electronic permittivity, and is half way between at 0.4 Å.", "At each structure's end our DFT code searched for a lower electronic state, with the net spin free. The atoms were held in that search, so it can miss a state that is lower only once they have moved. For the states that count it found none more than 0.03 eV lower.", "With r²SCAN, VASP also relaxed the states that are stable or nearly so in a larger supercell, of 96 atoms whose images lie 13.4 Å apart, and corrected them likewise. That changed their energies by +0.13 eV at +1, +0.10 eV at 0 and +0.04 eV at −1. DD-RSH-CAM wasn't run in that cell, and its energies at those charges are given the same changes. Any other charge takes the change of the nearest one that was repeated without a trapped carrier. Where its own electron is spread and not trapped, that state takes the change of the one without it.", "As the Fermi level rises through the gap, the defect's charge goes from +1 to −1. (+1/−1) lies 1.47 eV above the valence-band top and 0.90 eV below the conduction-band bottom. It takes more than one electron at once (negative U), and there the charge 0 lies 0.24 eV higher.", "Counting from the valence-band top, the study from r²SCAN's energies, in HSE06's gap of 2.3 eV, has (+1/−1) at 1.43 eV. That puts (+1/−1) 0.85 eV below HSE06's conduction-band bottom.", "At a charge of −1, it has 1 Al at 2.24 Å and 3 Ga at 2.47 Å. At a charge of +1, it has 1 P at 2.08 Å and 1 Al at 2.20 Å, and one P atom has moved 0.8 Å away from it.", "The defect's own relaxation in DD-RSH-CAM gained 0.01 eV at +1, 0.02 eV at 0 and 0.01 eV at −1.", "The following capture's numbers are only for information, and aren't settled, since one of its two states isn't counted as stable. At a charge of −1 the defect can capture a hole from the valence-band top, which frees 1.23 eV. Its luminescence isn't settled, since a carrier has a wide orbital, which in so small a cell gains too much by exchange with itself, so these numbers are only for information. The atoms then rearrange, by 13.9 amu^½ Å in mass-weighted distance, and give 1.14 eV to phonons, so the emission peaks at 0.09 eV. Of that relaxation, 0.03 eV is the correction for the cell's size, mostly for the ions' polarisation beyond it. The motion and its forces are only those within the cell. An atom moves by 1.5 Å or more, even to the nearest copy of the final structure. Any error in DD-RSH-CAM's gap passes into these energies. So this capture's relaxation probably includes a step from one well to another, which one pair of parabolas doesn't describe, and no phonon energy, Huang–Rhys factor, barrier or width is given. This capture is at the level (0/−1), 1.23 eV above the valence-band top and 1.14 eV below the conduction-band bottom. That isn't among the levels above, since the state at a charge of 0 misses being stable by 0.24 eV where it comes nearest. In that state, with one unpaired electron and 46% of the atoms' spin on one P, it has 1 Al at 2.12 Å and 1 P at 2.43 Å, and one P atom has moved 1.2 Å away from it."]}, "run_times": ["HSE06 single point, with a search for lower states, in our DFT code, 2 runs (48 to 49 atoms): 264 to 723 s each on 8 vCPUs (Intel Xeon).", "HSE06 relaxation, with a search for lower states, in our DFT code, 6 runs (48 to 49 atoms): 112 to 257 s each on 8 vCPUs (AMD EPYC, Intel Xeon).", "HSE06 band edges of the host in our DFT code, 2 runs (8 atoms): 19 to 21 s each on 16 vCPUs (Intel Xeon).", "HSE06 relaxation of the host's own cell in our DFT code (8 atoms): 9 s on 8 vCPUs (AMD EPYC).", "DD-RSH-CAM single point, with a search for lower states, in our DFT code, 2 runs (48 to 49 atoms): 128 to 281 s each on 8 vCPUs (AMD EPYC).", "DD-RSH-CAM relaxation, with a search for lower states, in our DFT code, 6 runs (48 to 49 atoms): 82 to 280 s each on 8 vCPUs (AMD EPYC, Intel Xeon).", "DD-RSH-CAM band edges of the host in our DFT code, 2 runs (8 atoms): 19 to 20 s each on 16 vCPUs (Intel Xeon).", "DD-RSH-CAM relaxation of the host's own cell in our DFT code (8 atoms): 35 s on 8 vCPUs (Intel Xeon).", "HSE06 single point of a reference in our DFT code (2 atoms): 5 s on 8 vCPUs (AMD EPYC).", "r²SCAN single point, with a search for lower states, in our DFT code, 3 runs (48 to 49 atoms): 26 to 69 s each on 8 vCPUs (AMD EPYC, Intel Xeon).", "r²SCAN single point of a reference in our DFT code (2 atoms): 4 s on 8 vCPUs (AMD EPYC).", "G₀W₀ of the host in our DFT code (8 atoms): 8 s on 16 vCPUs (AMD EPYC).", "G₀W₀ of a doped supercell in our DFT code, 2 runs (49 atoms): 91 to 110 s each on 16 vCPUs (Intel Xeon)."]}